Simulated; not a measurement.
{"formula": "InP", "crystal": "InP", "space_group": "F-43m", "property": "how much a point defect lowers the lattice thermal conductivity", "of": {"defect": "Si on P's site", "site": "4c (0.25, 0.25, 0.25)", "charge": 0, "unpaired_electrons": 1, "masses_amu": {"Si": 28.1, "P": 31.0}, "1e20_per_cm3_as_percent_of_the_atoms": 0.26}, "method": {"programs": "VASP 6.6.1, with our own scripts for the relaxations and force constants", "steps": ["The defect's spin and starting structure were taken from a separate search of ours in VASP, among several structures. By that search's energies in r²SCAN+rVV10, set against HSE06's band edges, this is its stable charge for Fermi levels from 0 to 0.19 eV above the valence-band top, in a gap of 1.42 eV.", "The aim was to relax it in r²SCAN in supercells of 64 and 216 sites, and in HSE06 and PBEsol in 64, and to take its force constants from moving the nearby atoms by ±0.02 Å, for its scattering of phonons. The runs have a cutoff of 420 eV and one k-point, away from Γ, but for r²SCAN's relaxation in the small supercell, which has 4 symmetric ones."], "sites_in_the_supercells": {"small": 64, "large": 216}}, "no_result": "Relaxed in r²SCAN, in the small supercell with 4 symmetric k-points, its highest filled level lies only 0.03 eV below the lowest empty one of that spin. Its vibrations would then mix those levels, which force constants don't describe.", "structure": {"host": {"cell_in_Å": {"r²SCAN": {"a": 5.947}, "HSE06": {"a": 5.922}, "PBEsol": {"a": 5.932}}, "sites_in_r²SCAN": [["In", "4a", 0.0, 0.0, 0.0], ["P", "4c", 0.25, 0.25, 0.25]], "starting_structure": "a measured one from the Crystallography Open Database"}}, "run_times": ["r²SCAN relaxation in VASP (64 atoms): 480 s on 32 vCPUs (Intel Xeon)."]}